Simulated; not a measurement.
{"series": "The residual resistivity of metals with Sn on sites of the host, about 3 for each 100 of all the crystal's sites", "what_changes": "the host", "about": "These values are gathered from the members' own records, and the series may have further members that aren't given here. A pair of members is compared in the methods that have both. The methods disagree on it if two put it in opposite orders, each by more than any stated margin, and it's otherwise too close to tell if one is within that margin. Signs are counted likewise. A percentage is null where the mean size is within the margin. Agreement between methods doesn't show that they're right.", "quantities": [{"quantity": "the residual resistivity, in µΩ·cm", "methods_and_checks": ["The Kubo–Greenwood formula on plane-wave DFT in VASP, with our own extrapolation from an added scattering rate η to none, in three random supercells of about 200 sites, with their atoms at rest after relaxations by a learned potential and then PBEsol. The cells' scatter leaves a value unsure by several per cent or more, in all the methods alike, so close members' order is unsure. We didn't calculate whether a crystal would hold so much disorder. We compared about 680 of our results with about 3 defects for each 100 sites, in PBEsol, with the dilute limit by another method and program, which they needn't match exactly. In hosts with ample carriers, about 530 defects with no spin gave a median of 0.99 times that limit, with four fifths between 0.78 and 1.22 times, and all between 0.3 and 2.5. Another 70 weak scatterers, whose limit is under 5 µΩ·cm, gave 0.8 to 2.3 times, and 34 that were run with spin 0.2 to 1.9. In semimetals and other hosts with few carriers, 46 gave 0.1 to 3.3 times. That leaves out the cases that we call unresolved and ten whose guests lay in another place, and no larger amount was compared. The functionals share these errors, so their spread is no bound on them. This method narrowly passed its lab check on crystals. r²SCAN (or PBEsol, for three with moments) was off by a factor of 1.32 on average, where our limit for passing is 1.35, against the measured residual resistivities of 21 crystals with 2 to 26% of vacancies or solutes. It gave 0.6 to 1.3 times the measured value, but 3.5 times for one nitride whose perfect crystal is unstable. It put in the right order all ten pairs that differ only in amount, and whose measured values differ by over 20%. None had interstitials or exchanged atoms, and none was of NiAl, TiN, Ru, Mo, Rh or Ir."], "members": [{"member": "Ir (fcc), with 2.9 for each 100 of all its sites", "r²SCAN": 12.3, "PBEsol": 12.6, "LDA": 12.4}, {"member": "Mo (bcc), with 3.0 for each 100 of all its sites", "r²SCAN": 22.9, "PBEsol": 22.3, "LDA": 22.1}, {"member": "Rh (fcc), with 2.9 for each 100 of all its sites", "r²SCAN": 10.0, "PBEsol": 10.4, "LDA": 10.3}, {"member": "Ru (hcp), with 3.1 for each 100 of all its sites", "r²SCAN": 24.4, "PBEsol": 24.7, "LDA": 24.1}, {"member": "Ta (bcc), with 3.0 for each 100 of all its sites", "r²SCAN": 20.5, "PBEsol": 19.9, "LDA": 19.7}, {"member": "W (bcc), with 3.0 for each 100 of all its sites", "note": "Spin–orbit coupling, which these values lack, raised the resistivity of a lone defect of their sort by 48% in our other runs.", "r²SCAN": 32.0, "PBEsol": 26.5, "LDA": 24.7}], "agreement": {"margin": 2.0, "all methods": {"on_each_member's_sign": {"agree": 6, "disagree": 0}, "on_each_pair's_order": {"agree": 13, "disagree": 0, "too_close_to_tell": 2}}, "PBEsol against r²SCAN": {"on_each_member's_sign": {"agree": 6, "disagree": 0}, "on_each_pair's_order": {"agree": 13, "disagree": 0, "too_close_to_tell": 2}, "mean_difference": -0.95, "mean_absolute_difference_as_percent_of_the_mean_size": 6.3, "mean_absolute_difference_in_changes_between_members_as_percent_of_their_mean_size": 22.3}, "LDA against r²SCAN": {"on_each_member's_sign": {"agree": 6, "disagree": 0}, "on_each_pair's_order": {"agree": 13, "disagree": 0, "too_close_to_tell": 2}, "mean_difference": -1.47, "mean_absolute_difference_as_percent_of_the_mean_size": 7.9, "mean_absolute_difference_in_changes_between_members_as_percent_of_their_mean_size": 27.7}}}]}